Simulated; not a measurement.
{"formula": "Zr6MnBi2", "space_group": "P-62m", "property": "a calculation that gave no result", "of": {"calculation": "the Boltzmann equation for a magnet"}, "method": {"name": "An attempt at harmonic phonons and their coupling to each spin's electrons by linear response in PBEsol, without spin–orbit coupling, and then at the Boltzmann equation", "program": "dft"}, "notes": ["The remaining notes are on the crystal's structure and ground state.", "r²SCAN can give a metal moments that are too large, or that the real one lacks, and can choose the wrong order."], "structure": {"cell": {"a": 7.86, "c": 3.814}, "sites": [["Zr", "3f", 0.3935, 0, 0], ["Zr", "3g", 0.7616, 0, 0.5], ["Mn", "1a", 0, 0, 0], ["Bi", "2d", "1/3", "2/3", 0.5]], "relaxed_in": "r²SCAN", "starting_structure": "a calculated one from the Materials Project"}, "ground_state": {"method": "r²SCAN", "program": "dft", "energy_above_hull_meV_per_atom": 0, "magnetic_order": "antiferromagnetic"}, "notes_on_the_results": {"notes": ["It was stopped before it finished."]}, "run_times": {"this_calculation": ["PBEsol single point (18 atoms, 24 k-points, spin-polarised): 22 s on 4 vCPUs (Intel Xeon).", "PBEsol single point (18 atoms, 240 k-points, spin-polarised): 47 s on 16 vCPUs (Intel Xeon).", "PBEsol relaxation (18 atoms, 96 k-points, spin-polarised, 6 steps): 37 s on 16 vCPUs (Intel Xeon).", "PBEsol DFPT electron–phonon coupling with its ground state and Boltzmann resistivity, unfinished (18 atoms, 48 k-points, 6-point q-mesh, spin-polarised): 20 h on 60 vCPUs (Intel Xeon).", "Together these used 1200 vCPU-hours."]}}